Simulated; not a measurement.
{"material": "P6₃/mcm Ti₅Si₃(10-10) on Pbcn FeAl₃Si₂(100)", "family": "joints between two conductors", "design": {"substrate": "FeAl3Si2", "film": "Ti5Si3", "fit": 1}, "method": "One abrupt interface between two stoichiometric slabs in vacuum, at 0 K, with the film strained to the substrate. Indices are on the axes of each space group's standard setting. Each crystal was relaxed beforehand in r²SCAN+rVV10 in VASP. The learned potential PET-MAD ranked its faces and endings, and with D3 chose the arrangement, and but for magnetic metals and some other magnets set the film's thinning and inner displacements and each slab's far face, which DFT holds as they are. r²SCAN+rVV10 in our DFT code (PAW, 480 eV, dipole correction) relaxed up to 6 Å on each side of the interface, and the same atoms of each slab alone, for up to three pairs of endings. The values are those of the pair with the highest work of separation less the cost of its two cuts, which is the potential's less what the bare slabs gain in DFT.", "check_against_measurements": {"summary": "The works were compared with published values for 30 pairs. The 6 pairs of solid elements, whose values rest on estimated surface energies, were 0.27 J/m² off (root mean square), but the 24 of a metal on a carbide, nitride or boride, mostly measured as liquid drops and then raised by 28% (the median by which the solid metals' calculated surface energies exceed their liquids' measured surface tensions), were 1.3 J/m² too high on average, and their differences hardly beat predicting none (1.15 against 1.26 J/m²). The work functions of 41 faces, nearly all of elements, were 0.31 eV off, and 0.11 eV too low on average. Works between other compounds, and the distance, are unchecked. About a fifth of the library was added after this comparison: most of its magnets, ordered alloys and semimetals, every crystal of over 24 atoms, and those with Pr, Nd or a noble gas.", "properties": {"work of separation": {"bar": "missed, with an error in a change of 1.18 J/m², against a bar of 0.45 and 1.44 for predicting no change", "least_change_taken_as_resolved": "1.45 J/m²"}, "contact potential": {"bar": "missed, with an error in a change of 0.41 eV, against a bar of 0.30 and 0.82 for predicting no change", "least_change_taken_as_resolved": "0.45 eV"}}}, "warnings": ["Nothing tests how far the two crystals would react in time, or whether this interface could be grown. Other faces, endings or oxygen contents can give very different values."], "caution": "Some of these results are doubtful; see the notes after them.", "substrate": {"formula": "FeAl3Si2", "space_group": "Pbcn", "lattice_lengths_A": [6.012, 6.014, 9.382], "face": "(100)", "cells_in_the_ending": 1, "outer_planes_before_relaxing": "Al₂Si₂, Fe₂Al₂ at 1.0 Å, Al₂Si₂ at 1.9 Å", "on_the_relaxed_bare_face": "each element's outermost atom lies at a depth of 0.0 Å for Al, 0.0 Å for Si and 1.1 Å for Fe", "bare_work_function_eV": 4.64}, "film": {"formula": "Ti5Si3", "space_group": "P6_3/mcm", "lattice_lengths_A": [7.44, 7.44, 5.104], "face": "(10-10)", "cells_in_the_ending": 1, "outer_planes_before_relaxing": "Ti₂, Ti₂ at 0.5 Å, Si₂ at 0.9 Å, Si₂ at 2.3 Å", "on_the_relaxed_bare_face": "each element's outermost atom lies at a depth of 0.0 Å for Ti and 0.6 Å for Si", "note": "The lattice lengths are the unstrained crystal's, and the bare levels the strained film's.", "bare_work_function_eV": 3.7}, "fit": "3 cells of Ti₅Si₃(10-10) on 2 of FeAl₃Si₂(100), with [1-213] along [001], in 112.8 Å² and 192 atoms; the film is strained by +4.2% and −5.0% in the plane and +0.3% along its normal", "values": {"work_of_separation_J_per_m2": 3.55, "shortest_distance_across_A": 2.34, "contact_potential_eV": -0.94}, "standard_errors": {}, "definitions": {"work_of_separation_J_per_m2": "The energy to part the interface into two relaxed slabs, with the film still strained.", "shortest_distance_across_A": "The shortest distance between an atom of the substrate and one of the film.", "contact_potential_eV": "The film's work function less the substrate's, on the bare faces that join."}, "search": ["the learned potential PET-MAD, with D3's dispersion, relaxed 30 placings of 3 pairs of endings, and has a work of separation of 3.79 J/m² for this one", "FeAl₃Si₂ ends, before relaxing and in one cell of its face, in Al₂Si₂, Fe₂Al₂ at 1.0 Å, Al₂Si₂ at 1.9 Å", "Ti₅Si₃ ends, before relaxing and in one cell of its face, in Ti₂, Ti₂ at 0.5 Å, Si₂ at 0.9 Å, Si₂ at 2.3 Å"], "other_endings": ["in the same DFT with Ti₅Si₃ ending in Ti₂Si₂, Ti₂ at 1.6 Å, Ti₂ at 2.1 Å, Si₂ at 2.5 Å, which ranks 0.60 J/m² behind: contact potential −0.61 eV and work of separation 2.97 J/m², with a bare work function of 4.03 eV for Ti₅Si₃ and Si–Si nearest across (its joined cell's furthest atom, of Si, moved 2.01 Å; less sure, for a rearranged joined cell)", "in the same DFT with Ti₅Si₃ ending in Si₂, Ti₂ at 0.4 Å, Ti₂ at 0.9 Å, Ti₂Si₂ at 2.5 Å, which ranks 0.85 J/m² behind: contact potential +0.01 eV and work of separation 2.69 J/m², with a bare work function of 4.65 eV for Ti₅Si₃ and Si–Si nearest across (its joined cell's furthest atom, of Al, moved 1.65 Å; less sure, for a rearranged joined cell)"], "bonding": "shortest distance across 2.34 Å (Si–Si, the film's atom first); contacts within 1.17 times their covalent radii and 0.7 Å of both atoms' shortest: Si–Si 0.9 per nm² at 2.34 Å, Si–Al 3.5 per nm² at 2.35–2.57 Å, Ti–Si 11.5 per nm² at 2.43–3.01 Å, Ti–Al 24.8 per nm² at 2.63–3.19 Å, Ti–Fe 4.4 per nm² at 2.75–3.09 Å", "structure": {"cell_A": [[0.0, 9.382, 0.0], [-12.028, 0.0, 0.0], [0.0, 0.0, 38.4]], "symbols": "Si Si Al Al Fe Fe Al Al Al Al Si Si Si Si Al Al Fe Fe Al Al Al Al Si Si Si Si Al Al Fe Fe Al Al Al Al Si Si Si Si Al Al Fe Fe Al Al Al Al Si Si Si Si Al Al Fe Fe Al Al Al Al Si Si Si Si Al Al Fe Fe Al Al Al Al Si Si Si Si Al Al Fe Fe Al Al Al Al Si Si Si Si Al Al Fe Fe Al Al Al Al Si Si Ti Ti Si Si Ti Ti Ti Ti Si Si Si Si Ti Ti Ti Ti Ti Ti Si Si Ti Ti Ti Ti Si Si Si Si Ti Ti Ti Ti Ti Ti Si Si Ti Ti Ti Ti Si Si Si Si Ti Ti Ti Ti Ti Ti Si Si Ti Ti Ti Ti Si Si Si Si Ti Ti Ti Ti Ti Ti Si Si Ti Ti Ti Ti Si Si Si Si Ti Ti Ti Ti Ti Ti Si Si Ti Ti Ti Ti Si Si Si Si Ti Ti Ti Ti", "substrate_atoms": 96, "positions_from_the_learned_potential_A": [[-1.17, 6.5, 7.39], [-4.85, 1.81, 7.39], [-0.82, 3.37, 7.54], [-5.2, 8.05, 7.53], [-2.88, 2.36, 8.47], [-3.13, 7.05, 8.47], [-3.04, 4.71, 8.1], [-2.98, 0.02, 8.11], [-5.27, 5.91, 9.08], [-0.75, 1.22, 9.08], [-4.91, 3.21, 9.4], [-1.11, 7.9, 9.4], [-4.09, 7.86, 10.38], [-1.93, 3.17, 10.37], [-3.74, 1.19, 10.49], [-2.27, 5.89, 10.49], [-0.11, 7.01, 11.37], [-5.91, 2.32, 11.37], [-6.01, 9.37, 11.32], [-6.02, 4.67, 11.32], [-2.23, 8.07, 12.17], [-3.79, 3.38, 12.17], [-1.95, 1.46, 12.35], [-4.06, 6.15, 12.34], [-1.06, 6.14, 13.34], [-4.99, 1.49, 13.42], [-0.79, 3.44, 13.55], [-5.26, 8.07, 13.52], [-2.89, 2.34, 14.4], [-3.12, 7.05, 14.32], [-3.12, 4.68, 14.33], [-3.06, 0.03, 14.4], [-5.33, 5.81, 15.36], [-0.73, 1.18, 15.07], [-4.98, 3.19, 15.39], [-1.02, 7.94, 15.18], [-4.34, 8.08, 16.13], [-1.8, 3.13, 16.24], [-3.8, 1.39, 16.78], [-2.23, 6.12, 16.3], [-0.05, 6.94, 17.09], [-5.93, 2.43, 17.38], [-5.68, 0.08, 18.17], [-6.03, 4.83, 18.21], [-1.73, 6.83, 18.65], [-3.4, 4.32, 17.88], [-1.83, 1.69, 18.51], [-4.16, 6.86, 18.13], [-7.19, 6.5, 7.39], [-10.86, 1.81, 7.39], [-6.83, 3.37, 7.54], [-11.21, 8.05, 7.53], [-8.9, 2.36, 8.47], [-9.15, 7.05, 8.47], [-9.06, 4.71, 8.1], [-8.99, 0.02, 8.11], [-11.28, 5.91, 9.08], [-6.77, 1.22, 9.08], [-10.92, 3.21, 9.4], [-7.13, 7.9, 9.4], [-10.1, 7.86, 10.38], [-7.94, 3.17, 10.37], [-9.76, 1.19, 10.49], [-8.29, 5.89, 10.49], [-6.12, 7.01, 11.37], [-11.92, 2.32, 11.37], [-12.02, 9.37, 11.32], [-0.01, 4.67, 11.32], [-8.24, 8.07, 12.17], [-9.8, 3.38, 12.17], [-7.97, 1.46, 12.35], [-10.08, 6.15, 12.34], [-7.05, 6.14, 13.39], [-10.95, 1.46, 13.35], [-6.79, 3.37, 13.57], [-11.22, 8.09, 13.49], [-8.92, 2.32, 14.37], [-9.12, 7.0, 14.29], [-9.02, 4.66, 14.38], [-8.96, 9.38, 14.33], [-11.3, 5.78, 15.18], [-6.75, 1.14, 15.39], [-10.94, 3.17, 15.38], [-7.11, 7.88, 15.31], [-10.16, 7.93, 16.13], [-7.83, 3.27, 16.29], [-9.85, 1.18, 16.53], [-8.07, 5.83, 16.53], [-6.2, 7.11, 17.25], [-11.9, 2.23, 17.32], [-0.12, 9.26, 17.24], [-0.33, 4.6, 17.71], [-8.27, 8.19, 17.88], [-9.81, 3.54, 18.14], [-7.88, 1.29, 18.03], [-10.14, 6.27, 17.9], [-9.79, 8.22, 30.86], [-5.9, 0.37, 30.86], [-8.54, 1.15, 31.01], [-7.15, 7.44, 31.01], [-7.35, 2.72, 29.37], [-8.34, 5.86, 29.37], [-5.84, 7.42, 28.79], [-7.84, 8.98, 28.88], [-5.62, 0.74, 28.43], [-10.07, 7.84, 28.43], [-8.07, 1.61, 27.05], [-7.62, 6.97, 27.05], [-3.84, 1.16, 26.64], [-5.84, 2.73, 26.66], [-6.38, 9.02, 26.13], [-9.31, 8.94, 26.13], [-7.99, 1.99, 24.51], [-7.72, 6.59, 24.5], [-10.35, 7.27, 24.54], [-5.34, 1.32, 24.53], [-9.28, 8.94, 22.93], [-6.43, 9.02, 22.97], [-7.86, 4.3, 22.41], [-9.83, 5.91, 22.35], [-7.54, 6.94, 21.95], [-8.22, 1.67, 21.97], [-10.05, 7.91, 20.5], [-5.54, 0.6, 20.69], [-5.83, 7.36, 20.01], [-7.82, 9.07, 20.34], [-8.32, 5.91, 19.62], [-7.35, 2.86, 19.79], [-1.77, 1.96, 30.86], [-9.91, 3.5, 30.86], [-0.52, 4.28, 31.01], [-11.16, 1.18, 31.01], [-11.36, 5.84, 29.37], [-0.32, 8.99, 29.37], [-9.85, 1.16, 28.79], [-11.85, 2.73, 28.88], [-9.63, 3.87, 28.43], [-2.05, 1.59, 28.43], [-0.05, 4.73, 27.05], [-11.63, 0.72, 27.05], [-7.85, 4.29, 26.64], [-9.85, 5.86, 26.66], [-10.39, 2.77, 26.13], [-1.29, 2.69, 26.13], [-11.95, 5.14, 24.55], [-11.72, 0.35, 24.5], [-2.36, 1.02, 24.56], [-9.33, 4.46, 24.53], [-1.25, 2.7, 23.02], [-10.42, 2.81, 22.96], [-11.79, 7.47, 22.43], [-1.81, 8.99, 22.46], [-11.56, 0.77, 21.94], [-0.1, 4.75, 22.06], [-1.99, 1.58, 20.83], [-9.66, 3.89, 20.66], [-9.88, 1.2, 19.86], [-11.87, 2.79, 20.04], [-0.41, 8.96, 19.83], [-11.44, 5.87, 19.9], [-5.78, 5.09, 30.86], [-1.89, 6.63, 30.86], [-4.53, 7.41, 31.01], [-3.14, 4.31, 31.01], [-3.34, 8.97, 29.37], [-4.33, 2.74, 29.37], [-1.83, 4.29, 28.79], [-3.83, 5.86, 28.88], [-1.61, 6.99, 28.43], [-6.06, 4.71, 28.43], [-4.06, 7.86, 27.05], [-3.61, 3.85, 27.05], [-11.85, 7.42, 26.64], [-1.83, 8.98, 26.66], [-2.37, 5.89, 26.13], [-5.3, 5.82, 26.13], [-3.95, 8.25, 24.53], [-3.74, 3.43, 24.54], [-6.37, 4.11, 24.52], [-1.29, 7.56, 24.55], [-5.27, 5.81, 23.0], [-2.43, 5.81, 23.08], [-3.84, 1.13, 22.45], [-5.88, 2.66, 22.33], [-3.6, 3.75, 22.03], [-4.11, 7.86, 22.0], [-6.04, 4.76, 20.75], [-1.67, 6.95, 20.96], [-1.84, 4.2, 20.2], [-3.79, 5.74, 20.35], [-4.36, 2.57, 19.61], [-3.25, 8.94, 19.77]], "relaxed_positions_A": [[-1.17, 6.5, 7.39], [-4.85, 1.81, 7.39], [-0.82, 3.37, 7.54], [-5.2, 8.05, 7.53], [-2.88, 2.36, 8.47], [-3.13, 7.05, 8.47], [-3.04, 4.71, 8.1], [-2.98, 0.02, 8.11], [-5.27, 5.91, 9.08], [-0.75, 1.22, 9.08], [-4.91, 3.21, 9.4], [-1.11, 7.9, 9.4], [-4.09, 7.86, 10.38], [-1.93, 3.17, 10.37], [-3.74, 1.19, 10.49], [-2.27, 5.89, 10.49], [-0.11, 7.01, 11.37], [-5.91, 2.32, 11.37], [-6.01, 9.37, 11.32], [-6.02, 4.67, 11.32], [-2.23, 8.07, 12.17], [-3.79, 3.38, 12.17], [-1.95, 1.46, 12.35], [-4.06, 6.15, 12.34], [-1.07, 6.11, 13.33], [-4.98, 1.46, 13.43], [-0.77, 3.44, 13.55], [-5.26, 8.08, 13.53], [-2.89, 2.34, 14.41], [-3.12, 7.05, 14.33], [-3.13, 4.68, 14.33], [-3.04, 0.03, 14.43], [-5.32, 5.79, 15.4], [-0.73, 1.18, 15.13], [-4.98, 3.17, 15.42], [-1.01, 7.92, 15.21], [-4.35, 8.06, 16.14], [-1.82, 3.12, 16.31], [-3.82, 1.36, 16.8], [-2.21, 6.08, 16.32], [-0.03, 6.92, 17.12], [-5.94, 2.41, 17.42], [-5.68, 0.09, 18.23], [-6.09, 4.79, 18.25], [-1.71, 6.93, 18.65], [-3.49, 4.29, 17.87], [-1.85, 1.67, 18.56], [-4.12, 6.9, 18.17], [-7.19, 6.5, 7.39], [-10.86, 1.81, 7.39], [-6.83, 3.37, 7.54], [-11.21, 8.05, 7.53], [-8.9, 2.36, 8.47], [-9.15, 7.05, 8.47], [-9.06, 4.71, 8.1], [-8.99, 0.02, 8.11], [-11.28, 5.91, 9.08], [-6.77, 1.22, 9.08], [-10.92, 3.21, 9.4], [-7.13, 7.9, 9.4], [-10.1, 7.86, 10.38], [-7.94, 3.17, 10.37], [-9.76, 1.19, 10.49], [-8.29, 5.89, 10.49], [-6.12, 7.01, 11.37], [-11.92, 2.32, 11.37], [-12.02, 9.37, 11.32], [-0.01, 4.67, 11.32], [-8.24, 8.07, 12.17], [-9.8, 3.38, 12.17], [-7.97, 1.46, 12.35], [-10.08, 6.15, 12.34], [-7.06, 6.14, 13.4], [-10.95, 1.45, 13.37], [-6.78, 3.38, 13.56], [-11.23, 8.09, 13.49], [-8.91, 2.31, 14.37], [-9.13, 7.0, 14.32], [-9.0, 4.66, 14.38], [-8.96, 9.37, 14.34], [-11.29, 5.77, 15.19], [-6.76, 1.14, 15.41], [-10.93, 3.16, 15.41], [-7.11, 7.88, 15.38], [-10.16, 7.93, 16.17], [-7.82, 3.28, 16.31], [-9.87, 1.15, 16.55], [-8.07, 5.82, 16.56], [-6.17, 7.08, 17.3], [-11.91, 2.22, 17.39], [-0.18, 9.24, 17.28], [-0.27, 4.6, 17.73], [-8.19, 8.15, 17.99], [-9.78, 3.51, 18.23], [-7.92, 1.31, 18.08], [-10.12, 6.35, 17.99], [-9.8, 8.21, 30.97], [-5.91, 0.36, 30.97], [-8.55, 1.15, 31.12], [-7.16, 7.43, 31.12], [-7.36, 2.71, 29.48], [-8.34, 5.86, 29.48], [-5.85, 7.41, 28.9], [-7.85, 8.97, 28.99], [-5.63, 0.73, 28.54], [-10.08, 7.83, 28.54], [-8.08, 1.6, 27.15], [-7.63, 6.97, 27.15], [-3.84, 1.15, 26.75], [-5.85, 2.72, 26.77], [-6.39, 9.01, 26.24], [-9.31, 8.94, 26.24], [-7.98, 1.98, 24.62], [-7.73, 6.59, 24.59], [-10.36, 7.27, 24.63], [-5.34, 1.31, 24.62], [-9.31, 8.94, 23.01], [-6.44, 9.01, 23.05], [-7.86, 4.3, 22.49], [-9.85, 5.9, 22.43], [-7.54, 6.92, 22.02], [-8.23, 1.68, 22.08], [-10.06, 7.92, 20.59], [-5.52, 0.56, 20.75], [-5.86, 7.36, 20.02], [-7.83, 9.1, 20.46], [-8.33, 5.87, 19.7], [-7.35, 2.83, 19.89], [-1.78, 1.95, 30.97], [-9.92, 3.49, 30.97], [-0.53, 4.27, 31.12], [-11.17, 1.17, 31.12], [-11.37, 5.84, 29.48], [-0.33, 8.98, 29.48], [-9.86, 1.15, 28.9], [-11.86, 2.72, 28.99], [-9.64, 3.86, 28.54], [-2.06, 1.58, 28.54], [-0.06, 4.73, 27.15], [-11.63, 0.71, 27.15], [-7.85, 4.28, 26.75], [-9.86, 5.85, 26.77], [-10.4, 2.76, 26.24], [-1.3, 2.68, 26.24], [-11.95, 5.12, 24.63], [-11.75, 0.35, 24.6], [-2.37, 1.01, 24.65], [-9.33, 4.46, 24.62], [-1.28, 2.71, 23.1], [-10.43, 2.8, 23.06], [-11.81, 7.45, 22.51], [-1.82, 8.99, 22.53], [-11.59, 0.78, 22.04], [-0.11, 4.74, 22.12], [-1.98, 1.57, 20.89], [-9.67, 3.88, 20.75], [-9.87, 1.2, 19.98], [-11.88, 2.79, 20.1], [-0.39, 9.0, 19.89], [-11.46, 5.86, 19.96], [-5.79, 5.08, 30.97], [-1.9, 6.62, 30.97], [-4.54, 7.4, 31.12], [-3.15, 4.3, 31.12], [-3.35, 8.96, 29.48], [-4.33, 2.73, 29.48], [-1.84, 4.28, 28.9], [-3.84, 5.85, 28.99], [-1.62, 6.99, 28.54], [-6.07, 4.71, 28.54], [-4.07, 7.85, 27.15], [-3.62, 3.84, 27.15], [-11.86, 7.41, 26.75], [-1.84, 8.98, 26.77], [-2.38, 5.89, 26.24], [-5.3, 5.81, 26.24], [-3.95, 8.23, 24.6], [-3.75, 3.43, 24.62], [-6.37, 4.11, 24.61], [-1.3, 7.55, 24.64], [-5.26, 5.8, 23.07], [-2.43, 5.8, 23.13], [-3.84, 1.13, 22.52], [-5.89, 2.64, 22.4], [-3.62, 3.75, 22.08], [-4.1, 7.85, 22.04], [-6.04, 4.77, 20.8], [-1.69, 6.98, 20.99], [-1.85, 4.17, 20.24], [-3.77, 5.73, 20.39], [-4.38, 2.57, 19.67], [-3.24, 8.94, 19.83]], "largest_force_eV_per_A": 0.039}, "notes_on_the_results": {"warnings": ["The joined cell has rearranged, moving an atom of Al in FeAl₃Si₂ by 1.3 Å, and another search could end elsewhere."]}, "run_times": ["structure search with the learned potential PET-MAD and D3 (192 atoms): 691 s on 16 vCPUs (AMD EPYC).", "r²SCAN+rVV10 relaxation of a slab in our DFT code, 7 runs (96 to 192 atoms): 87 to 470 s each on 16 vCPUs (AMD EPYC).", "r²SCAN+rVV10 single point of a slab in our DFT code, 3 runs (192 atoms): 267 to 399 s each on 60 vCPUs (Intel Xeon).", "r²SCAN+rVV10 single point of a slab in our DFT code, 4 runs (96 atoms): 86 to 154 s each on 16 vCPUs (AMD EPYC)."]}